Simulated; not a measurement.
{"property": "binding of a point defect to a dislocation", "host": "Si", "host_structure": "diamond-cubic", "dislocation": "perfect screw dislocation", "burgers_vector": "1/2⟨110⟩, 3.85 Å long", "line": "⟨110⟩", "form": "glide set, reconstructed with a double period, which in r²SCAN lies 0.08 eV/Å above the lowest form found", "defect": "interstitial Au", "series": ["Interstitials at the perfect screw dislocation (glide set) in Si, by defect", "Interstitial Au at the dislocations of Si, by dislocation", "Interstitial Au at the perfect screw dislocation (glide set) in diamond-cubic elements, by host"], "definition": "The defect's energy in the perfect crystal less that at its best place found at the core, each over the same cell without it, so that a positive value means attraction. The defect is defined by the atoms added and removed, and may take any shape. The main value has the Fermi level at the middle of each method's own gap, and on each side the charge that HSE06 makes stable there, among those found. The cores' own bands keep their filling.", "cell": "A periodic cell of 576 atoms, 15.4 Å long along the line, has two straight dislocations of opposite sign. Each lies 19 Å from the nearest other, and the cell was strained to cancel its mean stress, except along the line. They were begun undissociated, and the cell is too small for widely split partials. One dislocation takes the defect.", "method": "Plane-wave PAW DFT in our DFT code, at 0 K, with no vibrations or spin–orbit coupling. Every run has a cutoff of 330 eV (the middle of its fade, and below the program's default for many elements) and Gaussian smearing of 0.01 eV. r²SCAN relaxed the structures, at its own lattice. The values in HSE06 and a dielectric-dependent r²SCAN hybrid (8.5% exact exchange, which is 1/ε∞ in r²SCAN) are single points on those. Each supercell's energy follows our DFT code's search for lower electronic states, magnetic ones included. The reference is a perfect supercell of 576 atoms with the same length along the line. Forces are under 0.02 eV/Å, at the k-point (¼, ¼, ¼). Charged cells have Kumagai and Oba's correction, with r²SCAN's static permittivity (a mean of 11.7), and the two cells are aligned by the potential at the atoms farthest from the cores. A charge counts only where our own test finds its carriers bound to the defect, and not spread through the cell or along a core. A carrier that only a hybrid's own relaxation would trap is missed.", "search": "At the core the learned potential PET-MAD made 96 relaxations, from unlike hollows and other places and from random leaps. At each charge of the main search another learned potential relaxed 76 starts. In 128 more in all, the interstitial had changed places with a near atom. DFT relaxed 16 structures: the lowest of those, and at other charges its own lowest. The perfect crystal was searched likewise, with 14 in DFT.", "known_errors": "This kind of calculation missed its small check against measurements. In Si, r²SCAN binds neutral O 44% and neutral B 90% more strongly than measured, and neutral Au 53% more weakly, though measurements average over sites. A weaker check of sites, mostly against images of nitride alloys, passed with 9 of 10: in eight cases in GaN, AlN and diamond (four from one experiment) r²SCAN puts the solute on the observed side of the core, as its size alone would, and in GaN it picks the dislocation that gathers more Al, but not the one that gathers more Mg. Binding energies in other hosts, and the charge levels, are unchecked. In 15 repeats, a cell with 1.8 times the atoms changed r²SCAN's binding by 0.025 eV (3%) on average, and by up to 0.08 eV (20%) for a charged dopant in GaAs. In 5, a longer line changed it by 0.016 eV (1%) on average. In 29 random cases, two searches from different seeds, one twice as wide and neither with exchanges of atoms, gave main values within 0.05 eV in 25. For a vacancy and an interstitial in SiC they differed by 0.6 and 0.7 eV (19 and 66%). In 6 cases the energy at some charge differed by over 0.1 eV, so the other charges and the levels are less sure. On 67 bindings in 14 semiconductors, r²SCAN in VASP differed by 0.024 eV (2%) on average, and at most by 0.18 eV (43%), for Cu in InP. That leaves out five in which VASP ended in another spin state, and those in which it gave no value. In 58 tests of r²SCAN, PBEsol and RPBE on small cells, these settings gave forces within 0.5% of those at 600 eV with the default cores.", "charge": {"at_the_core": 1, "in_the_perfect_crystal": 1}, "binding_energy_eV": {"r²SCAN": 2.15, "HSE06": 2.11, "dielectric-dependent r²SCAN hybrid": 2.13}, "agreement": "All find attraction. They span 0.04 eV, or 2% of their mean size.", "by_charge": {"+1": {"r²SCAN at the core": "6 Si at 2.40–2.96 Å, 0.0 μB", "r²SCAN in the perfect crystal": "6 Si at 2.45 Å, 0.0 μB", "binding_eV": {"r²SCAN": 2.15, "HSE06": 2.11}}, "0": {"r²SCAN at the core": "5 Si at 2.39–2.95 Å, 1.0 μB", "r²SCAN in the perfect crystal": "10 Si at 2.49–2.81 Å, 1.0 μB", "binding_eV": {"r²SCAN": 2.41, "HSE06": 2.35}}, "−1": {"r²SCAN at the core": "4 Si at 2.38–2.49 Å, 0.0 μB", "r²SCAN in the perfect crystal": "5 Si at 2.29–2.59 Å, 0.0 μB", "binding_eV": {"r²SCAN": 2.58, "HSE06": 2.61}}, "−3": {"r²SCAN at the core": "leaves electrons in a band", "r²SCAN in the perfect crystal": "leaves electrons in a band"}}, "charge_levels": {"about": "Transitions between the charges that count, in eV above the perfect crystal's valence edge, so with no shallow, hydrogen-like ones. HSE06 has only the charges that r²SCAN makes stable, or nearly so, in or near its gap, at the core or in the crystal. The core's are given only within the window in which the clean core stays neutral, as judged by the clean array's bands and by opening a bond to trap two carriers.", "r²SCAN": {"crystal's_gap": 0.77, "in_the_perfect_crystal": {"+1/0": 0.68, "0/−1": 0.7}, "window": [0.21, 0.57], "at_the_core": {"+1/0": 0.42, "0/−1": 0.53}, "binding_eV_with_the_Fermi_level_at_the_window's_ends": [2.15, 2.34]}, "HSE06": {"crystal's_gap": 1.15, "in_the_perfect_crystal": {"+1/−1": 0.95}, "window": [0.22, 0.95], "at_the_core": {"+1/−1": 0.7}, "binding_eV_with_the_Fermi_level_at_the_window's_ends": [2.11, 2.6]}}, "by_place": {"about": "r²SCAN's binding at each unlike place that it relaxed, with the charge +1 there and in the perfect crystal.", "columns": ["x from the core's middle (Å)", "y", "the clean site's volume (% over the crystal's)", "nearest atoms", "binding (eV)"], "rows": [[0.5, -0.3, 4.7, "6 Si at 2.40–2.96 Å", 2.15], [2.8, 3.2, 2.2, "4 Si at 2.34–2.58 Å", 1.95], [-0.3, 0.4, 3.8, "5 Si at 2.45–2.97 Å", 1.74], [2.9, 0.4, 1.8, "5 Si at 2.41–2.61 Å", 1.22]]}, "structures_in_r²SCAN": {"about": "Of the main states. Atoms are given in Å from the guest, with z along the line, and at the core y normal to {111}. The crystal's nearest neighbours are 2.36 Å apart. An interstitial's clean site is the six nearest atoms of the clean cell. A Löwdin charge depends on its basis, and suits only a comparison of the two places.", "clean_core": {"period_ang": 7.7, "in_7.70_ang_of_line": {"rings_of_3_4_5_or_7_atoms": {"5": 4, "7": 8}, "atoms_without_their_four_usual_neighbours": {}}, "shortest_and_longest_bonds_ang": {"Si–Si": [2.29, 2.52]}, "least_and_greatest_bond_angle_deg": [92, 126]}, "at_the_core": {"ang_from_the_core's_middle": 0.5, "clean_site's_Voronoi_volume_percent_over_the_crystal's": 4.7, "electron's_potential_energy_at_the_clean_site_over_the_far_atoms'_eV": -0.14, "nearest_atoms": "6 Si at 2.40–2.96 Å", "host_atoms_that_moved_over_0.3_bonds": 0, "Lowdin_charge_e": 0.56, "moment_added_to_the_cell_muB": 0.0, "charge_correction_eV": 0.06, "atoms": ["Au 0.00 0.00 0.00", "Si -1.33 0.84 -1.81", "Si -1.30 0.89 1.82", "Si 2.27 0.59 -1.68", "Si 0.32 -0.35 -2.87", "Si 0.38 -0.27 2.88", "Si 0.19 -2.42 1.69", "Si 3.40 -0.18 0.29", "Si 2.46 0.65 2.37", "Si 1.30 -3.22 -0.28", "Si 0.20 -2.62 -2.36", "Si -1.14 3.18 1.56", "Si -3.41 -0.11 -1.56", "Si 2.24 2.92 -1.03", "Si -2.01 -3.20 1.04", "Si -1.12 3.12 -2.27", "Si 1.11 3.76 1.02", "Si -3.36 -0.10 2.27", "Si -3.18 -2.42 -1.02"]}, "in_the_perfect_crystal": {"nearest_atoms": "6 Si at 2.45 Å", "host_atoms_that_moved_over_0.3_bonds": 0, "Lowdin_charge_e": 0.77, "moment_added_to_the_cell_muB": 0.0, "charge_correction_eV": 0.06, "atoms": ["Au 0.00 0.00 0.00", "Si -1.81 -1.28 1.04", "Si 1.81 1.28 -1.04", "Si -0.60 -2.13 -1.04", "Si 0.60 2.13 1.04", "Si 1.81 -1.28 -1.05", "Si -1.81 1.28 1.05", "Si 1.65 -1.17 2.85", "Si -1.65 1.17 -2.85", "Si 1.69 1.21 2.91", "Si -0.57 -1.99 2.92", "Si -1.69 -1.21 -2.92", "Si 0.57 1.99 -2.92", "Si 2.82 -1.99 0.96", "Si -2.82 1.99 -0.96"]}}, "run_times": ["r²SCAN relaxation of the host alone in the dipole's cell, with a search for lower electronic states, in our DFT code (576 atoms): 301 s on 32 vCPUs (AMD EPYC).", "a search of a defect's sites and shapes, with the learned potential PET-MAD, 2 runs (576 atoms): 388 to 486 s each on 16 vCPUs (AMD EPYC, Intel Xeon).", "r²SCAN relaxation of the defect in the dipole's cell, with a search for lower electronic states, in our DFT code, 16 runs (577 atoms): 34 to 79 s each on one H100.", "relaxations with a learned potential, and not DFT, 16 runs (577 atoms): 4 to 21 s each on one shared H100.", "r²SCAN relaxation of the host after the guest has left, in the dipole's cell, with a search for lower electronic states, in our DFT code, 2 runs (576 atoms): 29 to 34 s each on one H100.", "HSE06 single point of the defect in the dipole's cell, with a search for lower electronic states, in our DFT code, 3 runs (577 atoms): 52 to 60 s each on one H100.", "HSE06 single point of the host alone in the dipole's cell, with a search for lower electronic states, in our DFT code (576 atoms): 44 s on one H200.", "r²SCAN relaxation of carriers that the clean core traps, in the dipole's cell, with a search for lower electronic states, in our DFT code, 2 runs (576 atoms): 362 to 719 s each on 32 vCPUs (AMD EPYC).", "dielectric-dependent r²SCAN hybrid single point of the defect in the dipole's cell, with a search for lower electronic states, in our DFT code (577 atoms): 67 s on one H100.", "dielectric-dependent r²SCAN hybrid single point of the host alone in the dipole's cell, with a search for lower electronic states, in our DFT code (576 atoms): 59 s on one H200.", "r²SCAN relaxation of the host alone in the perfect supercell, with a search for lower electronic states, in our DFT code (576 atoms): 321 s on 32 vCPUs (AMD EPYC).", "r²SCAN relaxation of the defect in the perfect supercell, with a search for lower electronic states, in our DFT code, 14 runs (577 atoms): 32 to 75 s each on one H100.", "HSE06 single point of the defect in the perfect supercell, with a search for lower electronic states, in our DFT code, 3 runs (577 atoms): 52 to 58 s each on one H100.", "HSE06 single point of the host alone in the perfect supercell, with a search for lower electronic states, in our DFT code (576 atoms): 47 s on one H100.", "dielectric-dependent r²SCAN hybrid single point of the defect in the perfect supercell, with a search for lower electronic states, in our DFT code (577 atoms): 65 s on one H100.", "dielectric-dependent r²SCAN hybrid single point of the host alone in the perfect supercell, with a search for lower electronic states, in our DFT code (576 atoms): 56 s on one H200."]}